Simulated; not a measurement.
{"material": "LaI2", "space_group": "I4/mmm (139)", "method": "Plane-wave PAW DFT in our DFT code, on a perfect, fully ordered crystal, which may really be disordered, or stable only at another pressure or temperature. The main method, r²SCAN, relaxed it at 0 K within its space group, and searched its primitive cell for a lower electronic or magnetic state. Its Fermi surface is in r²SCAN, PBEsol, LAK (the meta-GGA of Lebeda, Aschebrock and Kümmel), HSE06 and r²SCAN with spin–orbit coupling, all from that structure and any moments, with no further search. Spin–orbit coupling is left out unless it's named. The interpolated bands were cut into sheets at a row of energies, for a thermal mean at 295 K, and Chambers's formula was summed over the electrons' semiclassical orbits on them, without magnetic breakdown. Except in any section on phonons, the scattering isn't calculated. Every state is assumed to have either the same mean free path λ or the same relaxation time, whose size then cancels from the weak-field Hall coefficient. The Hall tensors for assumed scattering in r²SCAN, PBEsol, LAK, HSE06 and r²SCAN with spin–orbit coupling, at 295 and 0 K, and any bands' parts of them, come instead from further runs, in which our own code summed the weak-field limit of Chambers's formula over the sheets' triangles, with no orbits. Those sheets were cut at the usual accuracy.", "definitions": "The Hall tensor R is that of E = (R B) × J, and is negative for electrons. Its mean is a third of its trace. The Hall density is 1/|eR|, from that mean, and counts the carriers only for a single round pocket. ρλ is the resistivity times an equal path, and its mean is that of the mean conductivity. The Hall mobility is the size of the mean R over the mean resistivity, so in an anisotropic metal it mixes directions. It's left out where the anisotropy is extreme, or puts it above the mobility for every choice of axes. The ballistic conductance is per area of the named plane. x lies along a, y in the plane of a and b, and z at right angles to both.", "tests": "Our tests, as shares of a Hall tensor's largest component (or of 0.5e-10 m³/C, if that is more), for assumed scattering: in the main method, finer meshes and sheets moved about 4,000 metals' tensors at 0 K by a median 0.3%, about one in 100 by over 10%, and the worst by 56%. Our own sum over the triangles stands in for the orbits where the usual sheets failed, where ρλ differs over tenfold between directions, or where the tensors at 0 and 295 K lie very far apart. In PBEsol, VASP with BoltzTraP2 repeated 131 cells of up to 8 atoms within a median 2.5% for equal paths and 5% for equal times, though a tenth were over about 20% off, and the worst 73%. The finer settings moved the mean transverse magnetoresistance at 100 T nm by a median 0.3% of itself and up to 20%, where it's over 0.001%. HSE06's k-mesh is twice as coarse as the others', and neither it nor the phonons' meshes were tested.", "lab_check": "Our Hall coefficients missed their lab check, which was fixed beforehand for equal paths. In 15 nonmagnetic compounds at room temperature, two of them silicides and none an aluminide, the main method's differed from the measured ones by a median 59%, with one sign wrong, and 5 of 14 elements' signs were wrong too. For equal times the compounds' differed by 57%, with no sign wrong. With the phonons' own scattering they differed by 39%, with no sign wrong, in the 14 that gave a value. Most of the measurements are of films or were read off figures, and three doubtful ones were left out. Other studies of three of our worst misses, which we looked for only afterwards, differ from those used by up to tenfold and lie nearer to ours, so these figures may overstate our errors up to twofold.", "doubts": ["Dispersion may matter to its structure, and was left out, so any weakly bound layers or chains may lie too far apart.", "Some of these results are doubtful; see the notes after them."], "with_the_phonons'_scattering": {"method": "The linearised Boltzmann equation was solved at 295 K, at each functional's own 0 K lattice and without spin–orbit coupling, with harmonic phonons and their couplings from density-functional perturbation theory. It leaves out thermal expansion, anharmonicity, defects and all other scattering. The mean free path is ρλ over the resistivity, averaged over three axes.", "by_method": {"r²SCAN": {"Hall_coefficient_1e-10_m3_C": {"field along a": -13.8, "field along c": 2.01, "mean": -8.51}, "resistivity_uohm_cm": {"along a": 44.9, "along c": 1070.0, "mean": 65.9}, "mean_free_path_nm": 7.27, "cell_lengths_A": [3.959, 3.959, 14.639]}, "PBEsol": {"Hall_coefficient_1e-10_m3_C": {"field along a": -13.6, "field along c": -0.955, "mean": -9.38}, "resistivity_uohm_cm": {"along a": 19.4, "along c": 268.0, "mean": 28.1}, "mean_free_path_nm": 14.7, "Hall_mobility_cm2_V_s": 33.0, "cell_lengths_A": [3.881, 3.881, 14.079]}}, "no_result": {"RPBE": "The program gave no value along one direction, as it does where layers or chains lie so far apart that it takes them as isolated."}, "the_resistivity's_lab_check": "This method missed its lab check. At room temperature the main method differed from the measured phonon-limited resistivities of 10 compounds by a factor of 1.6 on average (7 too low). Studies of one compound can differ by 70%. It differed from 16 less certain values, most of which include defects' resistance, by a factor of 1.9 on average (15 too low)."}, "Hall_coefficient_at_295_K_for_assumed_scattering_1e-10_m3_C": {"r²SCAN": {"equal_mean_free_paths": {"field along a": 4.17, "field along c": 6.25, "mean": 4.87}, "equal_relaxation_times": {"field along a": -5.0, "field along c": 6.75, "mean": -1.08}}, "PBEsol": {"equal_mean_free_paths": {"field along a": 4.41, "field along c": 6.07, "mean": 4.97}, "equal_relaxation_times": {"field along a": -5.01, "field along c": 6.17, "mean": -1.29}}, "LAK": {"equal_mean_free_paths": {"field along a": 3.83, "field along c": 6.23, "mean": 4.63}, "equal_relaxation_times": {"field along a": -4.91, "field along c": 7.14, "mean": -0.893}}, "HSE06": {"equal_mean_free_paths": {"field along a": 3.56, "field along c": 6.34, "mean": 4.49}, "equal_relaxation_times": {"field along a": -4.55, "field along c": 7.78, "mean": -0.442}}, "r²SCAN with spin–orbit coupling": {"equal_mean_free_paths": {"field along a": 4.19, "field along c": 6.24, "mean": 4.87}, "equal_relaxation_times": {"field along a": -4.93, "field along c": 6.76, "mean": -1.03}}}, "its_mean_for_equal_paths": {"sign": "All 5 methods with a value have it positive, though they share that assumption.", "range_across_methods_1e-10_m3_C": 0.48, "as_percent_of_their_mean_size": 10.0, "equal_times_give_the_opposite_sign_in": ["r²SCAN", "PBEsol", "LAK", "HSE06", "r²SCAN with spin–orbit coupling"]}, "by_band_in_r²SCAN_for_equal_paths": {"about": "The bands near the Fermi level, upwards in energy, but for those with next to no part. Two that a screw axis sticks together on a face of the zone count as one.", "bands": [{"percent_of_the_conductivity": 100.0, "part_of_the_mean_Hall_coefficient_1e-10_m3_C": 4.87}]}, "magnetoresistance": {"about": "The rise of the resistivity in a field, in % and to no finer than 0.001, for equal paths. It depends only on the field times the path. A mean is over fields and currents along x, y and z. These values have no lab check.", "transverse_mean": {"r²SCAN": {"100 T nm": 0.27, "1000 T nm": 17.0}, "PBEsol": {"100 T nm": 0.29, "1000 T nm": 18.0}, "LAK": {"100 T nm": 0.27, "1000 T nm": 17.0}, "HSE06": {"100 T nm": 0.26, "1000 T nm": 16.0}, "r²SCAN with spin–orbit coupling": {"100 T nm": 0.27, "1000 T nm": 17.0}}, "longitudinal_mean": {"r²SCAN": {"100 T nm": 0.29, "1000 T nm": 17.0}, "PBEsol": {"100 T nm": 0.3, "1000 T nm": 17.0}, "LAK": {"100 T nm": 0.28, "1000 T nm": 16.0}, "HSE06": {"100 T nm": 0.26, "1000 T nm": 16.0}, "r²SCAN with spin–orbit coupling": {"100 T nm": 0.28, "1000 T nm": 16.0}}, "in_r²SCAN_at_100_T_nm": {"field along x": {"current along x": 0.01, "current along y": 0.005, "current along z": 0.67}, "field along y": {"current along x": 0.005, "current along y": 0.01, "current along z": 0.67}, "field along z": {"current along x": 0.13, "current along y": 0.13, "current along z": 0.84}}}, "Fermi_surface": {"r²SCAN": {"rho_lambda_1e-16_ohm_m2": {"along a": 28.1, "along c": 1000.0, "mean": 41.6}, "mean_speed_1e5_m_s": 4.76, "ballistic_conductance_1e15_S_m2": {"(001)": 0.0333, "(100)": 0.214, "(110)": 0.238, "(101)": 0.207, "(111)": 0.234}}, "PBEsol": {"rho_lambda_1e-16_ohm_m2": {"along a": 27.8, "along c": 800.0, "mean": 41.0}, "mean_speed_1e5_m_s": 4.36, "ballistic_conductance_1e15_S_m2": {"(001)": 0.0373, "(100)": 0.218, "(110)": 0.241, "(101)": 0.211, "(111)": 0.237}}, "LAK": {"rho_lambda_1e-16_ohm_m2": {"along a": 28.1, "along c": 973.0, "mean": 41.5}, "mean_speed_1e5_m_s": 4.92, "ballistic_conductance_1e15_S_m2": {"(001)": 0.034, "(100)": 0.213, "(110)": 0.24, "(101)": 0.206, "(111)": 0.236}}, "HSE06": {"rho_lambda_1e-16_ohm_m2": {"along a": 28.2, "along c": 1310.0, "mean": 41.9}, "mean_speed_1e5_m_s": 6.09, "ballistic_conductance_1e15_S_m2": {"(001)": 0.0295, "(100)": 0.211, "(110)": 0.239, "(101)": 0.204, "(111)": 0.235}}, "r²SCAN with spin–orbit coupling": {"rho_lambda_1e-16_ohm_m2": {"along a": 28.1, "along c": 987.0, "mean": 41.6}, "mean_speed_1e5_m_s": 4.78, "ballistic_conductance_1e15_S_m2": {"(001)": 0.0336, "(100)": 0.214, "(110)": 0.239, "(101)": 0.207, "(111)": 0.234}}}, "at_0_K": {"Hall_coefficient_1e-10_m3_C": {"r²SCAN": {"equal_mean_free_paths": {"field along a": 4.0, "field along c": 6.26, "mean": 4.76}, "equal_relaxation_times": {"field along a": -5.04, "field along c": 6.78, "mean": -1.1}}, "PBEsol": {"equal_mean_free_paths": {"field along a": 4.12, "field along c": 6.1, "mean": 4.78}, "equal_relaxation_times": {"field along a": -5.09, "field along c": 6.21, "mean": -1.32}}, "LAK": {"equal_mean_free_paths": {"field along a": 3.69, "field along c": 6.24, "mean": 4.54}, "equal_relaxation_times": {"field along a": -4.95, "field along c": 7.16, "mean": -0.912}}, "HSE06": {"equal_mean_free_paths": {"field along a": 3.5, "field along c": 6.34, "mean": 4.45}, "equal_relaxation_times": {"field along a": -4.57, "field along c": 7.78, "mean": -0.452}}, "r²SCAN with spin–orbit coupling": {"equal_mean_free_paths": {"field along a": 4.01, "field along c": 6.25, "mean": 4.76}, "equal_relaxation_times": {"field along a": -4.98, "field along c": 6.79, "mean": -1.06}}}, "largest_change_of_a_component_with_finer_meshes_and_sheets_in_r²SCAN": {"equal_mean_free_paths": {"1e-10_m3_C": 0.012, "percent_of_the_largest_component": 0.2}, "equal_relaxation_times": {"1e-10_m3_C": 0.012, "percent_of_the_largest_component": 0.2}}}, "copper_calculated_likewise": {"Hall_coefficient_at_295_K_1e-10_m3_C": {"with_the_phonons'_scattering": {"r²SCAN": -0.399, "PBEsol": -0.389, "RPBE": -0.477}, "equal_mean_free_paths": {"r²SCAN": -0.357, "PBEsol": -0.358, "LAK": -0.35, "HSE06": -0.375}, "equal_relaxation_times": {"r²SCAN": -0.452, "PBEsol": -0.453, "LAK": -0.444, "HSE06": -0.472}}, "transverse_magnetoresistance_at_100_T_nm_percent": {"r²SCAN": 0.027, "PBEsol": 0.027, "LAK": 0.027, "HSE06": 0.028}}, "structure_in_r²SCAN": {"conventional_cell": {"lengths_A": [3.9593, 3.9593, 14.6388], "angles_deg": [90.0, 90.0, 90.0]}, "primitive_vectors_A": [[-1.9796, 1.9796, 7.3194], [1.9796, -1.9796, 7.3194], [1.9796, 1.9796, -7.3194]], "fractional_sites": [["La", 0.0, 0.0, 0.0], ["I", 0.37, 0.37, 0.0], ["I", 0.63, 0.63, 0.0]]}, "notes_on_the_results": {"doubts": ["The mean Hall coefficient's sign depends on the scattering: r²SCAN's for equal paths is the opposite of that for equal times and the phonons' own scattering in r²SCAN and PBEsol, and so may be wrong.", "In r²SCAN its ρλ differs 36-fold between directions, so a polycrystal's Hall coefficient can lie far from this mean.", "In r²SCAN, PBEsol, LAK, HSE06 and r²SCAN with spin–orbit coupling it conducts so poorly in some direction that the Hall components with the current or the Hall voltage along it, and so their mean, may be numerically unsure."]}, "run_times": ["r²SCAN relaxation of the crystal, with a search for lower electronic states, in our DFT code (3 atoms): 589 s on 32 vCPUs (Intel Xeon).", "r²SCAN Fermi sheets at 295 K, with their orbits in a magnetic field, in our DFT code (3 atoms): 38 s on 16 vCPUs (Intel Xeon).", "r²SCAN Fermi sheets at 0 K, with their orbits in a magnetic field, in our DFT code, 2 runs (3 atoms): 20 to 56 s each on 16 vCPUs (Intel Xeon).", "PBEsol Fermi sheets at 295 K, with their orbits in a magnetic field, in our DFT code (3 atoms): 35 s on 16 vCPUs (Intel Xeon).", "PBEsol Fermi sheets at 0 K, with their orbits in a magnetic field, in our DFT code (3 atoms): 17 s on 16 vCPUs (Intel Xeon).", "LAK Fermi sheets at 295 K, with their orbits in a magnetic field, in our DFT code (3 atoms): 37 s on 16 vCPUs (AMD EPYC).", "LAK Fermi sheets at 0 K, with their orbits in a magnetic field, in our DFT code (3 atoms): 42 s on 16 vCPUs (Intel Xeon).", "HSE06 Fermi sheets at 295 K, with their orbits in a magnetic field, in our DFT code (3 atoms): 53 s on 16 vCPUs (AMD EPYC).", "HSE06 Fermi sheets at 0 K, with their orbits in a magnetic field, in our DFT code (3 atoms): 30 s on 16 vCPUs (AMD EPYC).", "r²SCAN with spin–orbit coupling Fermi sheets at 295 K, with their orbits in a magnetic field, in our DFT code (3 atoms): 76 s on 16 vCPUs (AMD EPYC).", "r²SCAN with spin–orbit coupling Fermi sheets at 0 K, with their orbits in a magnetic field, in our DFT code (3 atoms): 68 s on 16 vCPUs (Intel Xeon).", "r²SCAN phonons and their Hall coefficient, in our DFT code (3 atoms): 1,922 s on 32 vCPUs (Intel Xeon).", "PBEsol relaxation of the crystal, with a search for lower electronic states, in our DFT code (3 atoms): 903 s on 32 vCPUs (Intel Xeon).", "PBEsol phonons and their Hall coefficient, in our DFT code (3 atoms): 860 s on 32 vCPUs (Intel Xeon).", "RPBE relaxation of the crystal, with a search for lower electronic states, in our DFT code (3 atoms): 325 s on 32 vCPUs (AMD EPYC).", "RPBE phonons and their Hall coefficient, in our DFT code (3 atoms): 2,546 s on 32 vCPUs (AMD EPYC).", "r²SCAN Fermi sheets at 295 K, for the sum over their triangles, in our DFT code (3 atoms): 74 s on 16 vCPUs (Intel Xeon).", "PBEsol Fermi sheets at 295 K, for the sum over their triangles, in our DFT code (3 atoms): 90 s on 16 vCPUs (Intel Xeon).", "LAK Fermi sheets at 295 K, for the sum over their triangles, in our DFT code (3 atoms): 91 s on 16 vCPUs (AMD EPYC).", "HSE06 Fermi sheets at 295 K, for the sum over their triangles, in our DFT code (3 atoms): 130 s on 16 vCPUs (Intel Xeon).", "r²SCAN with spin–orbit coupling Fermi sheets at 295 K, for the sum over their triangles, in our DFT code (3 atoms): 325 s on 16 vCPUs (AMD EPYC).", "r²SCAN Fermi sheets at 0 K, for the sum over their triangles, in our DFT code (3 atoms): 49 s on 16 vCPUs (AMD EPYC)."]}